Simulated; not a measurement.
{"formula": "CoIr", "space_group": "P4/mmm", "property": "magnetic ground state among collinear orders", "method": {"name": "r²SCAN", "program": "dft", "known_error": "On metals of V to Ni other than oxides and halides in our tests, it told rightly whether a magnet has a net moment or is an antiferromagnet in 82 of 96, made strong magnets' net moments 14% too large on average, and gave moments to 13 of 22 that have no magnetic order. Its competing phases and elements may have used any of our builds. Put on one zero, their energies agreed within 0.13 meV per atom in nine of ten, but about one magnetic run in fifty ended in another state."}, "notes": ["The moments are spins alone, and a site's is that within a sphere whose radius is about 0.4 of its atom's shortest bond.", "The values with spin–orbit coupling rest on a further run, with no atom moved and the spins started along c. All the others leave it out.", "r²SCAN puts the magnetic metals Cr, Fe and Co too low in energy beside many of their compounds, so one that has been made can seem unstable, most of all where that element is among its competing phases.", "Plain r²SCAN's moments in the antiferromagnetic metals that we tested were about right where the measured ones are large, but 1 to 2 μB too high where those are about 2 μB or less. Plain r²SCAN also gives moments, small or large, to many metals that have no magnetic order."], "caution": "Some of these results are doubtful; see the notes after them.", "structure": {"cell": {"a": 2.677, "c": 3.523}, "sites": [["Co", "1a", 0, 0, 0], ["Ir", "1d", 0.5, 0.5, 0.5]], "relaxed_in": "r²SCAN", "starting_structure": "a calculated one from the Alexandria database"}, "values": {"magnetic_order": "antiferromagnetic", "kind_of_order_is_decided_in_this_method": true, "net_moment_μB_per_formula_unit": 0.0, "site_moments_μB": {"Co": [1.99, -1.99]}, "with_spin_orbit": {"sizes_of_spin_moments_μB": {"Co": 1.96}}, "without_it_on_the_same_k_points": {"sizes_of_spin_moments_μB": {"Co": 2.0}}, "list_of_orders": [{"order": "the ground state's order (spins opposed in none of the Co–Co pairs at 2.67 Å, all at 3.63 Å and none at 3.78 Å)", "energy_meV_per_magnetic_atom": -47}, {"order": "spins opposed in half of the Co–Co pairs at 2.67 Å, none at 3.63 Å and all at 3.78 Å", "energy_meV_per_magnetic_atom": -39}, {"order": "parallel spins", "energy_meV_per_magnetic_atom": 0}, {"order": "spins opposed in half of the Co–Co pairs at 2.67 Å, none at 3.63 Å and half at 3.78 Å", "energy_meV_per_magnetic_atom": 19.2}, {"order": "spins opposed in all of the Co–Co pairs at 2.67 Å, all at 3.63 Å and none at 3.78 Å", "energy_meV_per_magnetic_atom": 48}]}, "ground_state": {"method": "r²SCAN", "program": "dft", "energy_above_hull_meV_per_atom": 67}, "notes_on_the_results": {"notes": ["By their coarse meshes of k-points, the list's energies can be several meV off.", "Another structure of this formula, one from the Materials Project in space group P-6m2, lies 56 meV per atom below the crystal.", "Spins are parallel out to 2.68 Å, and opposed in all of the Co–Co pairs at 3.52 Å and in none at 3.79 Å. The spins form alternating (001) layers, 3.5 Å apart.", "This is the lowest state found from ten collinear starts. The list's distances and energies, per Co, are from rougher runs with fewer k-points, on the structure relaxed from parallel spins. With the two compared states relaxed and with the full k-points, this state lies 66 meV per Co below parallel spins. The list leaves out further states, from +41 up."]}}